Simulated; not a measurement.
{"film": "amorphous In–Ga–Zn oxide (In:Ga:Zn = 3:1:1)", "defect": "one H in an oxygen vacancy", "method": "Plane-wave PAW DFT in VASP 6.6.1, with the potentials In_d, Ga_d_GW, Zn, O and H, at 450 eV, in a periodic amorphous cell of about 72 metal atoms, made self-consistent at the one k-point (¼, ¼, ¼). Each run begins with a rough one in PBEsol, which in a charged cell gives a BRMIX warning, as it starts from neutral atoms. Every run is a single point at a structure that r²SCAN relaxed in our DFT code, in a cell that a learned potential had quenched. A defect's structure is a minimum from a search about one site. It needn't be the lowest there, nor its charge the stable one. The cell has one defect for about 100 O, and a uniform background cancels any charge. Its O are matched to the perfect film's by the least movement, which also names any vacant site, and a distance from the defect is from the nearest of that site and its H. r²SCAN and LAK are meta-GGAs, and HSE06 is a screened hybrid. A shift is a core electron's binding energy, as XPS sees it, less its element's mean in the perfect cell. An initial-state shift has no hole, and is that of the depth of r²SCAN's 1s level, for the metals too. A shift with the hole comes from the cost in total energy of taking an electron from one atom's O 1s, In 3d, Ga 2p or Zn 2p shell and out of the cell, while the valence electrons relax, without spin, and the atoms and the other core electrons are held. That cost less the 1s level's depth is set against its mean over eight O, or two atoms of that metal, drawn at random from the perfect cell, and the difference is added to the initial-state shift. A defect's cell is aligned with the perfect one on the levels of the half of the atoms that lie furthest from the defect. The atoms described are any hydroxyl's O, the nearest metal to any H on metal and, where electrons are trapped, the nearby metal or pair of metals whose spheres gain most s electrons in r²SCAN. Beside an H, those must also match the metals that hold the electrons in our DFT code. If that leaves no O or no metal, the most changed one is added, which is that within 4 Å whose 1s level the defect moves most, up or down. In, Ga and Zn count as bonded to O within 2.65, 2.35 and 2.5 Å, and to H within 2.45, 2.2 and 2.25, and H to O within 1.3.", "film's_making": "The film is modelled by 8 cubic, periodic and stoichiometric cells of 168 atoms, with no surface and no hydrogen of their own. A learned potential cooled each from a melt, at 10 K/ps from 1,900 to 700 K, at no pressure. r²SCAN relaxed the cells to zero pressure, though a cube keeps a shear stress of about 1 GPa, and aged them: it put a vacancy (neutral, and +2) or a proton at each O, or a hydride beside each metal atom, relaxed, undid that and relaxed again, and kept any form that was over 0.04 eV lower with no O–O or metal–metal bond. A wider search can still find lower ones. A sputtered or ALD film isn't made so, and its structure may differ.", "known_errors": "An initial-state shift can have the wrong sign beside a defect: in our first 450 or so defects, r²SCAN's hole added 0.4 to 1.0 eV at a hydroxyl, and took 0.3 to 1.0 eV from a metal with trapped electrons, 0.2 ± 0.1 from a hydride's metal and 0.1 ± 0.2 from an O beside a vacancy. Beside a charged defect that was alone, with no free carriers, the shifts would be roughly 0.2 eV higher for each positive charge and lower for each negative one, which can be 100% of them, and that isn't added. The few drawn atoms leave the zero of the shifts with a hole unsure by about 0.04 eV, or 8% of a shift of 0.5 eV. In five defects' cells, a cutoff of 600 eV or four k-points moved r²SCAN's shifts by at most 0.01 eV, or 2% of their mean size. Between gases, such shifts were within about 5% of those of PySCF with all electrons, though each metal had only two or three gases. No larger cell was tried, and no second code has repeated a film.", "lab_check": "Against hydroxyls' measured O 1s shifts in eight crystalline hydroxides and oxyhydroxides, r²SCAN's were 14% (0.16 eV) off on average, mostly too small, which passes our bar of 25%. LAK's and HSE06's were 12% off. In amorphous InGaZnO₄, ZnGa₂O₄ and ZnAl₂O₄, seven separations of O 1s from a metal's line, less the same in that metal's own oxide, were 92% (0.23 eV) off in r²SCAN, which misses that bar, though the sources themselves scatter by 0.1 to 0.3 eV. The shifts of metal–metal bonds in GaSe and InSe had the right sign and were 33% too small, but are too few for a test. No shift at a vacancy or a hydride was checked.", "series": "XPS shifts: single H atoms in oxygen vacancies in amorphous In–Ga–Zn oxide (In:Ga:Zn = 3:1:1)", "cell": {"name": "cell 7, site 113, from a later search", "atoms_with_no_defect": "In42 Ga14 Zn14 O98", "side_Å": 12.91, "film's_density_g/cm³": 6.27}, "charge": "−1", "hydrogen_is": "H on metal", "metals_about_the_vacant_site_in_the_perfect_film": "In2Ga", "atoms_within_4_Å_of_the_defect_or_described_below,_by_their_numbers_in_this_cell,_xyz_in_Å": "the vacant site: 2.68 0.18 -0.14; H 167: 0.00 0.00 0.00; In 36: 1.62 1.23 -0.04; Zn 61: 0.05 -1.19 1.09; Ga 48: 3.49 0.19 -1.69; Zn 62: -1.39 1.27 1.52; O 109: 0.01 2.34 0.67; O 87: 2.34 1.15 2.11; O 121: 0.80 -2.04 -1.21; O 79: -0.18 0.05 2.74; O 135: 3.88 -2.34 -0.60; O 117: 5.31 0.13 -1.21; In 2: 3.16 -0.94 2.54; O 101: -2.84 0.20 0.74; O 141: -1.44 -2.46 0.80; O 132: 1.71 -2.09 1.55; O 160: 3.37 1.85 -2.62; O 100: 4.96 0.51 1.98; O 155: 2.94 3.28 0.22; O 102: -2.09 -1.65 -1.65; Ga 54: -0.86 -2.95 -0.98; O 75: 3.15 -1.22 -3.01; In 14: -2.99 0.29 -1.27; In 6: 4.10 2.43 1.85; O 154: -2.06 1.93 -2.09; Ga 52: 1.29 -1.65 -2.93; In 1: -0.95 3.45 -0.81; In 38: 2.14 -3.45 -0.17; O 120: 0.47 -0.22 -3.70; In 3: 5.58 -2.26 0.53; Ga 49: 1.13 1.15 3.54; O 107: 0.36 3.06 -2.43; In 9: 4.27 3.49 -1.62; In 28: -0.67 1.55 -3.61", "about_this_form": ["Its H is bonded as at charge +1, and metals nearby trap the two further electrons. Except in Ga-rich films with no In, such forms nearly always lie over their site's form at +1 in HSE06, even with the Fermi level at the conduction edge.", "The film doesn't go back once this defect is undone, so its changes include a lasting rearrangement."], "atoms": [{"line": "O 1s of atom 87", "is": "the most changed O within 4 Å", "neighbours_(and_how_many_O_each_metal_has)": "Ga at 1.87 Å (4 O), In at 2.19 Å (5 O), In at 2.26 Å (3 O), In at 2.29 Å (6 O)", "from_the_defect_Å": 2.47, "in_the_perfect_film": "Ga at 1.85 Å (5 O), In at 2.09 Å (5 O), In at 2.21 Å (6 O)", "moved_from_there_Å": 0.34, "initial-state_shift_in_r²SCAN_eV": 0.72, "of_which_the_change_from_the_perfect_film_eV": 0.87, "shift_with_the_hole_eV": {"r²SCAN": 0.58, "LAK": 0.58, "HSE06": 0.61}}, {"line": "Zn 2p of atom 61", "is": "the nearest metal to an H on metal", "neighbours": "O at 1.94, 1.98 and 2.08 Å; H at 1.61 Å; nearest metal Ga at 2.87 Å", "from_the_defect_Å": 1.61, "in_the_perfect_film": "O at 1.90, 1.92, 1.97 and 2.29 Å; nearest metal In at 2.87 Å", "moved_from_there_Å": 0.84, "initial-state_shift_in_r²SCAN_eV": 0.25, "of_which_the_change_from_the_perfect_film_eV": -0.07, "shift_with_the_hole_eV": {"r²SCAN": -0.18, "LAK": -0.27, "HSE06": -0.22}}, {"line": "In 3d of atom 36", "is": "a metal with a share of the trapped electrons", "neighbours": "O at 2.08, 2.26 and 2.45 Å; H at 2.03 Å; nearest metal Ga at 2.71 Å", "from_the_defect_Å": 1.5, "in_the_perfect_film": "O at 2.03, 2.07, 2.15, 2.31 and 2.35 Å; nearest metal Ga at 3.04 Å", "moved_from_there_Å": 0.83, "s_electrons_gained_in_r²SCAN": 0.17, "initial-state_shift_in_r²SCAN_eV": 0.46, "of_which_the_change_from_the_perfect_film_eV": 0.14, "shift_with_the_hole_eV": {"r²SCAN": -0.07, "LAK": -0.1, "HSE06": -0.1}}, {"line": "Ga 2p of atom 48", "is": "a metal with a share of the trapped electrons", "neighbours": "O at 1.88, 1.90 and 1.96 Å; nearest metal In at 2.71 Å", "from_the_defect_Å": 1.75, "in_the_perfect_film": "O at 1.83, 1.83, 1.90 and 1.99 Å; nearest metal In at 3.04 Å", "moved_from_there_Å": 0.33, "s_electrons_gained_in_r²SCAN": 0.07, "initial-state_shift_in_r²SCAN_eV": 0.34, "of_which_the_change_from_the_perfect_film_eV": 0.16, "shift_with_the_hole_eV": {"r²SCAN": -0.16, "LAK": -0.21, "HSE06": -0.14}}], "other_atoms_within_4_Å": {"columns": "the atom (and its neighbours), its distance from the defect in Å, its initial-state shift in r²SCAN, and the change in that from the perfect film, in eV", "rows": ["Zn 62 (4 O) 2.42 -0.28 0.20", "O 109 (In2Zn) 2.44 -0.55 -0.21", "O 121 (InGa2) 2.50 -0.29 0.05", "O 79 (InGaZn2) 2.75 0.30 0.10", "O 135 (In3) 2.83 -0.31 -0.12", "O 117 (In2Ga) 2.84 0.08 0.00", "In 2 (6 O) 2.94 0.69 0.38", "O 101 (InZn2) 2.95 -0.56 0.04", "O 141 (InGaZn2, was InGaZn) 2.96 -0.06 -0.22", "O 132 (In3Zn) 2.99 -0.07 -0.01", "O 160 (InGaZn, was In2GaZn) 3.07 -0.19 -0.70", "O 100 (In3Zn) 3.13 0.12 0.17", "O 155 (In4) 3.13 0.67 -0.03", "O 102 (InGa2) 3.14 -0.02 -0.04", "Ga 54 (5 O) 3.22 -0.01 0.10", "O 75 (InGa2, was In2Ga2) 3.22 0.49 -0.12", "In 14 (5 O) 3.26 -0.01 -0.16", "In 6 (5 O) 3.32 0.59 0.28", "O 154 (In3, was In4) 3.51 0.00 -0.40", "Ga 52 (4 O) 3.60 -0.06 -0.03", "In 1 (6 O) 3.67 -0.53 -0.30", "In 38 (6 O) 3.67 -0.55 -0.22", "O 120 (InGaZn) 3.74 -0.09 -0.10", "In 3 (5 O) 3.85 0.12 -0.04", "Ga 49 (4 O, was 5 O) 3.89 0.51 0.48", "O 107 (In3, was In4) 3.92 -0.16 -0.57", "In 9 (6 O) 3.95 0.39 -0.06", "In 28 (5 O) 3.98 0.13 -0.25"]}, "initial-state_shifts_in_r²SCAN_of_the_cell's_97_O": {"mean_change_from_the_perfect_film_of_the_17_within_4_Å_eV": -0.08, "greatest_eV": {"here": 1.03, "at_the_same_sites_in_the_perfect_film": 0.7}, "number_over_+0.8_eV": {"here": 1, "at_the_same_sites_in_the_perfect_film": 0}}, "rough_addition_to_the_shifts_beside_the_defect_if_it_were_alone,_with_no_background_or_free_carriers,_as_a_point_charge_in_the_film's_calculated_static_permittivity_eV": -0.19, "mean_seconds_for_one_hole_on_16_vCPUs,_with_the_last_two_starting_from_r²SCAN's_orbitals": {"the start in PBEsol": 241, "r²SCAN": 372, "LAK": 590, "HSE06": 2483}, "run_times": ["r²SCAN ground state, with core levels and field gradients, in VASP, 2 runs (168 atoms): 463 to 625 s each on 16 vCPUs (AMD EPYC, Intel Xeon).", "single points with a core hole in r²SCAN, then LAK, then HSE06, in VASP, 4 runs (168 atoms): 2,738 to 4,296 s each on 16 vCPUs (Intel Xeon).", "LAK ground state, with core levels and field gradients, in VASP (168 atoms): 585 s on 16 vCPUs (Intel Xeon).", "HSE06 ground state, with core levels and field gradients, in VASP (168 atoms): 3,784 s on 16 vCPUs (AMD EPYC)."]}